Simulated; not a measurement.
{"formula": "NaCr5S8", "space_group": "Cm", "property": "magnetic ground state among collinear orders", "method": {"name": "r²SCAN", "program": "dft", "known_error": "On insulators without a U in our tests, it told rightly whether a magnet has a net moment or is an antiferromagnet in 124 of 135, missed measured ordered moments by 0.4 μB on average, and gave an order to 9 of 22 that really have none. Its competing phases and elements may have used any of our builds. Put on one zero, their energies agreed within 0.13 meV per atom in nine of ten, but about one magnetic run in fifty ended in another state."}, "notes": ["The moments are spins alone, and a site's is that within a sphere whose radius is about 0.4 of its atom's shortest bond.", "A label such as Cr1 counts that element's sites, in the structure's order."], "caution": "Some of these results are doubtful; see the notes after them.", "structure": {"cell": {"a": 18.006, "b": 3.479, "c": 8.574, "beta": 106.14}, "sites": [["Na", "2a", 0, 0, 0], ["Cr", "2a", 0.1202, 0, 0.475], ["Cr", "2a", 0.1695, 0, 0.8346], ["Cr", "2a", 0.4657, 0, 0.5007], ["Cr", "2a", 0.7595, 0, 0.1724], ["Cr", "2a", 0.8075, 0, 0.5329], ["S", "2a", 0.0402, 0, 0.6543], ["S", "2a", 0.226, 0, 0.3511], ["S", "2a", 0.2926, 0, 0.0187], ["S", "2a", 0.3839, 0, 0.6837], ["S", "2a", 0.5466, 0, 0.3164], ["S", "2a", 0.6347, 0, 0.9887], ["S", "2a", 0.7017, 0, 0.6579], ["S", "2a", 0.8876, 0, 0.3553]], "relaxed_in": "r²SCAN", "starting_structure": "a calculated one from the Alexandria database"}, "values": {"magnetic_order": "antiferromagnetic", "kind_of_order_is_decided_in_this_method": true, "net_moment_μB_per_formula_unit": 0.0, "site_moments_μB": {"Cr1": [2.65, -2.65], "Cr2": [2.7, -2.7], "Cr3": [2.66, -2.66], "Cr4": [2.71, -2.71], "Cr5": [2.71, -2.71], "S3": [0.09, -0.09], "S4": [0.1, -0.1], "S5": [0.04, -0.04], "S6": [0.08, -0.08], "S8": [0.05, -0.05]}, "list_of_orders": [{"order": "the ground state's order (spins opposed in all of the Cr1–Cr2 pairs at 3.04 Å, all of the Cr4–Cr5 pairs at 3.07 Å, all of the Cr1–Cr3 pairs at 3.43 Å, all of the Cr1–Cr5 pairs at 3.72 Å, all of the Cr3–Cr4 pairs at 4.34 Å, all of the Cr1–Cr2 pairs at 4.62 Å and all of the Cr4–Cr5 pairs at 4.64 Å)", "energy_meV_per_magnetic_atom": -3.0}, {"order": "spins opposed in all of the Cr1–Cr2 pairs at 3.04 Å, none of the Cr4–Cr5 pairs at 3.07 Å, all of the Cr1–Cr3 pairs at 3.43 Å, none of the Cr1–Cr5 pairs at 3.72 Å, none of the Cr3–Cr4 pairs at 4.34 Å, all of the Cr1–Cr2 pairs at 4.62 Å and none of the Cr4–Cr5 pairs at 4.64 Å", "energy_meV_per_magnetic_atom": -2.0}, {"order": "spins opposed in all of the Cr1–Cr2 pairs at 3.04 Å, all of the Cr4–Cr5 pairs at 3.07 Å, none of the Cr1–Cr3 pairs at 3.43 Å, all of the Cr1–Cr5 pairs at 3.72 Å, all of the Cr3–Cr4 pairs at 4.34 Å, all of the Cr1–Cr2 pairs at 4.62 Å and all of the Cr4–Cr5 pairs at 4.64 Å", "energy_meV_per_magnetic_atom": -1.5}, {"order": "parallel spins", "energy_meV_per_magnetic_atom": 0}]}, "ground_state": {"method": "r²SCAN", "program": "dft", "energy_above_hull_meV_per_atom": 12}, "notes_on_the_results": {"notes": ["By their coarse meshes of k-points, the list's energies can be several meV off.", "Spins are opposed in all of the Cr1–Cr2 pairs at 2.96 Å and in all of the Cr4–Cr5 pairs at 2.97 Å.", "This is the lowest state found from 44 collinear starts. The list's distances and energies, per Cr, are from rougher runs with fewer k-points, on the structure relaxed from parallel spins. With the two compared states relaxed and with the full k-points, this state lies 12.6 meV per Cr below parallel spins. The list leaves out further states, from −1.1 up.", "Without a U, the gap in r²SCAN of a compound with moments on an open d shell can be several times too narrow."]}}